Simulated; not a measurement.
{"formula": "Ca2Zn3Ga", "space_group": "Cm", "property": "surface energy and work function", "of": {"face": "(2 0 -1)", "terminations": ["CaZn, with Zn at 0.98 Å beneath it as cut", "CaGa, with Zn at 0.91 Å beneath it as cut"]}, "method": {"name": "r²SCAN on a slab", "program": "dft", "known_error": "In our r²SCAN tests, work functions were 0.2 eV too low on average and up to 0.7 (37 faces of 16 crystals), and five elements' mean surface energies within 21% of measurement; compounds' are untested."}, "notes": ["The surface stress is rough: in our test on one face of a metal, it went from 0.8 to 1.9 N/m with the mesh and the thickness.", "The cut breaks 16.9 Ca–Zn (3.12 to 3.26 Å), 12.7 Ca–Ca (3.74 to 3.85 Å), 8.5 Ca–Ga (3.29 Å) and 4.2 Zn–Ga (2.62 Å) bonds per nm², for the two new faces together.", "The slab's two sides differ, so its energy and stress are their means, and any pair of numbers is in the order of the terminations.", "The slab is bare and stoichiometric. A learned potential (PET-OMat) chose its cut and starting positions, from which r²SCAN relaxed it, with its middle held. A reconstruction may have been missed, and no other thickness was tried."], "values": {"mean_surface_energy_J_per_m2": 0.73, "work_function_eV": [2.78, 2.94], "mean_tensile_surface_stress_averaged_over_directions_N_per_m": 0.6, "outer_atoms_move_out_from_slab_middle_A": [{"Ca": 0.05, "Zn": -0.28}, {"Ga": -0.23, "Ca": 0.03}]}, "structure": {"cell": {"a": 10.524, "b": 4.453, "c": 7.29, "beta": 133.32}, "sites": [["Ca", "2a", 0, 0, 0], ["Ca", "2a", 0.0893, 0, 0.5924], ["Zn", "2a", 0.3797, 0, 0.5791], ["Zn", "2a", 0.3826, 0, 0.1856], ["Zn", "2a", 0.7097, 0, 0.0227], ["Ga", "2a", 0.709, 0, 0.4033]], "relaxed_in": "r²SCAN", "starting_structure": "a calculated one from the Materials Project", "slab": {"atoms": 18, "thickness_A": 15.8, "surface_cell": {"a": 4.45, "b": 5.76, "gamma": 112.7}}}, "ground_state": {"method": "r²SCAN", "program": "dft", "energy_above_hull_meV_per_atom": 0, "magnetic_order": "none"}, "run_times": {"this_property": ["The learned potential PET-OMat, first guess at the structure, which DFT may not use (6 atoms): 7 s on 4 vCPUs (Intel Xeon).", "The learned potential PET-OMat, screening and relaxations of candidate slabs, 3 runs (at most 112 atoms): from 30 s (1 face) to 2.4 min (15 faces) on 16 vCPUs, summing to 3.5 min.", "r²SCAN relaxation in a fixed cell, 3 runs (cell with vacuum, 4 steps): from 27 s (18 atoms, 81 k-points) to 48 s (30 atoms, 25 k-points) on 16 vCPUs, summing to 2.0 min.", "r²SCAN single point, 6 runs: from 19 s (6 atoms, 13×13×13 k-mesh) to 56 s (30 atoms, 64 k-points, cell with vacuum) on 16 vCPUs, summing to 3.2 min.", "Together these used 2.3 vCPU-hours.", "These runs were for 3 cuts of its faces together."]}}